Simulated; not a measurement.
{"formula": "La4PdCu3", "space_group": "Pmm2", "property": "Bader charges", "method": {"name": "r²SCAN, with Bader's analysis of the density", "program": "our DFT code", "known_error": "In our tests on over 100 crystals, our DFT code's and VASP's mean charges of an element differed by 0.01 e in the median, and by about 0.3 e at most, in perchlorates, where our DFT code's match a calculation with all the electrons."}, "notes": ["Sites are numbered by element in the order of the structure's list, and are given only where an element's atoms differ by 0.05 e or more.", "A Bader charge is not an oxidation state: in a salt it's usually smaller, and in an alloy it also counts how the atoms share the space.", "Our own script averages the atoms' charges, and gives any maximum of the density on a bond between two like atoms of a non-metal or metalloid to those atoms.", "Electrons between the atoms, as in an electride, count as an atom's unless the density has a maximum there."], "caution": "The crystal's structure or ground state is in some doubt; see the notes after the results.", "structure": {"cell": {"a": 3.984, "b": 4.619, "c": 10.99}, "sites": [["La", "1a", 0, 0, 0], ["La", "1b", 0, 0.5, 0.2762], ["La", "1c", 0.5, 0, 0.5], ["La", "1d", 0.5, 0.5, 0.7748], ["Pd", "1a", 0, 0, 0.7116], ["Cu", "1b", 0, 0.5, 0.5676], ["Cu", "1c", 0.5, 0, 0.2], ["Cu", "1d", 0.5, 0.5, 0.072]], "relaxed_in": "r²SCAN", "starting_structure": "a calculated one from the Alexandria database"}, "values": {"mean_charges_e": {"La": 1.2, "Pd": -1.46, "Cu": -1.11}, "charges_of_unlike_sites_e": {"La1": 1.19, "La2": 1.14, "La3": 1.19, "La4": 1.27, "Cu1": -1.05, "Cu2": -1.14, "Cu3": -1.14}, "mean_basin_volumes_Å3": {"La": 25.8, "Pd": 27.7, "Cu": 23.8}}, "ground_state": {"method": "r²SCAN", "program": "our DFT code", "energy_above_hull_meV_per_atom": 16, "magnetic_order": "ferromagnetic", "kind_of_order_is_decided_in_this_method": false}, "notes_on_the_results": {"notes": ["The remaining notes are on the crystal's structure and ground state.", "The magnetic order is undecided, since a rougher run with opposed spins, which are slight within the atomic spheres, ended near or below parallel spins and wasn't followed up. DFT often gives a metal weak moments that the real one lacks, so this one's may not be real."]}, "run_times": {"this_property": ["Our DFT code, r²SCAN single point with Bader charges (8 atoms, 432 k-points, spin-polarised): 84 s on 16 vCPUs (AMD EPYC)."]}}